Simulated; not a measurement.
{"formula": "Pb0.933Hg0.067Te", "space_group": "Fm-3m", "property": "random alloy", "of": {"alloy": "Pb1-xHgxTe", "x": 0.067}, "method": {"name": "r²SCAN+rVV10 on a special quasirandom cell of 60 atoms, at 0 K and without the entropy of mixing; the gap is HSE06's without spin–orbit coupling, from that cell's highest filled level to its lowest empty one", "program": "The DFT code, and icet 4.0 for the arrangement"}, "notes": ["The gap is that of one small arrangement, whose outermost levels may lie on a few atoms, so it can differ in a larger cell.", "In our tests two codes' mixing energies differed by up to 1.3 meV per atom, which here would be 0.04 eV in the interaction parameter.", "Neither end member was found to have moments, and the cell was calculated without spin.", "Spin–orbit coupling is left out, which may narrow the gap.", "The cell holds only 2 Hg atoms, so it is a rough stand-in for a random alloy.", "The distances are means over each shared site's 6 nearest atoms.", "Our list of phases has no other structure of this formula, so none was compared."], "caution": "Some of these results are doubtful; see the notes after them.", "structure": {"cell": {"a": 6.468}, "sites": [[{"Pb": 0.933, "Hg": 0.067}, "4a", 0, 0, 0], ["Te", "4b", 0.5, 0.5, 0.5]], "relaxed_in": "r²SCAN+rVV10", "starting_structure": "one between the relaxed PbTe and HgTe, both begun in the structure of PbTe, which is a measured one from the Crystallography Open Database"}, "values": {"band_gap_eV": 0.74, "mixing_energy_meV_per_atom": 9.9, "interaction_parameter_eV_per_shared_site": 0.319, "formation_energy_eV_per_atom": -0.451, "density_g_per_cm3": 8.21, "volume_Å3_per_atom": 33.82, "volume_above_vegards_law_percent": 0.3, "mean_nearest_neighbour_distances_Å": {"Pb–Te": 3.24, "Hg–Te": 3.14}}, "ground_state": {"method": "r²SCAN+rVV10", "program": "dft", "energy_above_hull_meV_per_atom": 16}, "notes_on_the_results": {"notes": ["By a learned potential, HgTe would distort in this structure and gain 65 meV per atom. Its energy and volume leave that out, while the alloy's cell was free to distort, so the mixing energy may be too low, and the departure from Vegard's law may be the distortion's.", "Among measured and predicted phases the hull is of PbTe (Fm-3m) and HgTe (F-43m), and lies 6 meV per atom below the end members in this structure, from which the mixing energy is taken.", "The structure is the supercell's average, in PbTe's symmetry, and the atoms lie up to 0.29 Å from its sites. A learned potential took the relaxation's first steps, and DFT finished it.", "The formation energy is relative to fcc Pb, solid Hg and trigonal Te."], "on_the_method": {"known_error": "In our tests on 27 semiconductors to which it gave under 1 eV, HSE06 missed the measured gap by 0.2 eV on average."}}, "run_times": {"this_property": ["r²SCAN+rVV10 single point, 7 runs (2 atoms): from 5 s (5×5×5 k-mesh, spin-polarised) to 10 s (8×8×8 k-mesh) on 4 vCPUs, summing to 47 s.", "r²SCAN+rVV10 single point (60 atoms, 60 k-points): 6.0 min on 16 vCPUs (AMD EPYC).", "r²SCAN+rVV10 relaxation, 4 runs (2 atoms): from 11 s (5×5×5 k-mesh, 5 steps) to 14 s (16×16×16 k-mesh, 4 steps) on 4 vCPUs, summing to 52 s.", "r²SCAN+rVV10 relaxation (60 atoms, 3×3×3 k-mesh, 5 steps): 4.8 min on 16 vCPUs (AMD EPYC).", "r²SCAN+rVV10 single point with band energies, 3 runs (2 atoms): from 6 s (5×5×5 k-mesh, bands at 13 k-points) to 8 s (9×9×9 k-mesh, bands at 132 k-points) on 4 vCPUs, summing to 21 s.", "r²SCAN+rVV10 single point with band energies, 4 runs (60 atoms, 18 k-points): from 3.4 min (bands at 15 k-points) to 7.0 min (bands at 59 k-points) on 16 vCPUs (AMD EPYC), summing to 19 min.", "r²SCAN+rVV10+SOC single point with band energies, 2 runs (2 atoms, 5×5×5 k-mesh): 5 s (with a search for the band edges over many further k-points) and 10 s (bands at 9 k-points) on 4 vCPUs (Intel Xeon).", "The learned potential PET-MAD, first guess at the structure, which DFT may not use (2 atoms): 14 s on 4 vCPUs (AMD EPYC).", "The learned potential PET-MAD, relaxations of the shaken end members, with the choice of their supercell (60 atoms): 2.5 min on 4 vCPUs (AMD EPYC).", "icet and the learned potential PET-MAD, search for a special quasirandom structure, and its relaxation to start DFT from (60 atoms): 32 s on 4 vCPUs (AMD EPYC).", "r²SCAN+rVV10 relaxation, unconverged (60 atoms, 3×3×3 k-mesh, 6 steps): 8.9 min on 16 vCPUs (AMD EPYC).", "HSE06 single point with band energies (60 atoms, 4 k-points, bands at 3 k-points): 7.7 min on 32 vCPUs (AMD EPYC).", "Together these used 15 vCPU-hours.", "Of these, the runs added for a random alloy's supercell (methods run: r²SCAN+rVV10, a learned potential, HSE06) used 15 vCPU-hours.", "A calculation may also rest on runs that weren't added for it.", "Its runs, timed or not, include those on its pure end members."]}}